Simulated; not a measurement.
{"formula": "ZnSnO3", "space_group": "R-3", "property": "point defect", "of": {"defect": "Ce on Zn's site"}, "method": {"name": "r²SCAN supercell at one k-point, searched from several starting structures in PBEsol, relaxed in VASP, given its energies by single points in our DFT code, corrected for its size, and set against HSE06's band edges", "program": "VASP 6.6.1 for the supercells' structures, with our DFT code for their energies, our DFT code for the band edges and the permittivity, and pydefect 0.10.1 for the correction", "known_error": "Levels of a 4f shell weren't checked against measurement, but in r²SCAN Eu's lay 1.1 and 2.9 eV nearer the valence band, in two crystals, than an empirical model of spectra puts them; formation energies were 0.5 eV off for Schottky and Frenkel pairs, nearly all in halides, and a like calculation of neutral oxygen vacancies was 0.8 eV off. All those tests but the oxygen vacancies' had VASP's energies for the supercells, and not our DFT code's. The cells weren't relaxed again in our DFT code, which would usually change the energies only slightly."}, "notes": ["Those differ slightly, which adds to the error of any difference between the runs, and can by itself fail a check.", "Charges from +2 to 0 were calculated, in a supercell of 80 atoms whose images lie 10.6 Å apart. There, at one mean-value k-point, away from Γ, VASP relaxed ten defect structures with PBEsol, and then, with r²SCAN, the best at each charge that the defect held. A relaxation stops, often at its first step in the second functional, once it is predicted to gain under 4 meV more in the first or 8 meV in the second, and that gain is counted. One that runs out of steps may have up to 50 meV left. The size correction (after Kumagai and Oba) uses a static permittivity of 11.8 to 17.7 by axis.", "Where Ce has a partly filled d or f shell, its levels are less sure, since r²SCAN misplaces such a shell. Spin–orbit coupling is left out, though it is strong in the f shell of Ce.", "The remaining notes are on the crystal's structure and ground state.", "A real form can lie above another if it is made at high pressure or temperature. DFT can also misrank two forms, as r²SCAN puts rutile above anatase, and hcp Co above bcc.", "The gap of an oxide of Zn, Cd, In or tetravalent Sn in r²SCAN is often half the real one."], "caution": "Some of these results are doubtful; see the notes after them.", "values": {"host_band_gap_eV": 3.35, "stable_charges": [2, 1], "further_charges_may_be_stable": true, "transition_levels": [{"charges": "+2/+1", "above_valence_band_eV": null, "below_conduction_band_eV": null}], "formation_energy_with_fermi_level_at_valence_band_top_eV": {"+2": -4.73, "+1": null}, "formation_energy_with_fermi_level_in_mid_gap_eV": -1.38, "growth_for_these_energies": {"favours_the_defect": "most", "chemical_potentials_from_elements_at_0_K_eV": {"Ce": -5.54, "Zn": -0.47}, "in_equilibrium_with": ["the phases into which the crystal would decompose, in its place", "elemental Sn", "solid SnO₂ from the Materials Project", "solid ZnO from the Materials Project", "solid CeO₂ from the Materials Project"]}, "unpaired_electrons": {"+2": 0, "+1": 1}}, "structure": {"cell": {"a": 5.3, "c": 14.058}, "sites": [["Zn", "6c", 0, 0, 0.1351], ["Sn", "6c", 0, 0, 0.3503], ["O", "18f", 0.0074, 0.3061, 0.2519]], "relaxed_in": "r²SCAN", "starting_structure": "a calculated one from the Materials Project"}, "ground_state": {"method": "r²SCAN", "program": "our DFT code", "energy_above_hull_meV_per_atom": 55, "magnetic_order": "none"}, "notes_on_the_results": {"notes": ["Aligned by the mean electrostatic potential, HSE06's valence-band top lies 0.91 eV below r²SCAN's, and its conduction-band bottom 0.24 eV above r²SCAN's, whose gap is 2.21 eV with the supercell's settings. These values leave out spin–orbit coupling, which hardly changes the ground state's gap. Unless it is said below, a deep level stays put while those edges move, so its depth changes by that edge's shift.", "The formation energies and levels are from single points in our DFT code with r²SCAN, at the same k-point, on the structures that VASP relaxed: the perfect cell's and the defect's at charges of +2 and +1, and also as the trapped electron distorts it. The elements' energies are our DFT code's too, as the chemical potentials are. The structures, the spins, the orbitals that decide which states count, the band masses and the relaxation that follows a capture are VASP's. So are r²SCAN's own gap and band edges above.", "It isn't known whether the defect can turn negative.", "At a charge of +2, it has 6 O at 2.16 to 2.33 Å, where Zn had 6 O at 2.03 to 2.29 Å. At a charge of +1 the defect has the localised electron. 98% of its orbital is on one Ce. The Ce's 6 bonds to O, of 2.16 to 2.33 Å, lengthen by between 0.05 and 0.08 Å.", "These energies put the crystal 55 meV per atom above its competing phases of other formulas, so it is taken as level with them, which narrows the chemical potentials' range or fixes them.", "The following capture's numbers are only for information, and aren't settled, since the energy of one of its two charges isn't. At a charge of +1 the defect can capture a hole from the valence-band top, which frees 1.75 eV. The atoms then move, by 1.5 amu^½ Å in mass-weighted distance, and give 0.56 eV to phonons, so the emission peaks at 1.19 eV. Of that relaxation, 0.28 eV is the correction for the cell's size, mostly for the ions' polarisation beyond it. The motion and its forces are only those within the cell. By the forces that set off that motion, the phonons' mean energy is 70 meV, and so the Huang–Rhys factor is 8.0. That makes the band 0.47 eV wide at half its height in the cold, and 0.50 eV at 300 K. The two states' parabolas cross 0.63 eV up, which is the classical barrier to capture without light. Any error in HSE06's gap passes into these energies.", "At a charge of +1 the electron settles deeply on Ce, whose empty levels r²SCAN may put far too low, so that charge's energy and levels aren't settled. Whether a charge more negative than +1 is stable isn't known, since that turns on an energy that this method can't give.", "These numbers aren't settled, and are only for information. With the Fermi level at the valence-band top, the formation energy came out at −2.98 eV at a charge of +1 and 0.35 eV or less at 0. A bound isn't a run's energy, but that of the next charge with a weakly bound carrier added. A localised carrier's energy is from an orbital of the distorted cell without it, and moves with its band edge from r²SCAN to HSE06. Counted from the valence-band top, the runs put the level (+2/+1) at 1.75 eV.", "O₂ is taken as no richer than at 1000 K and 1 bar, and all else is at 0 K. With the Fermi level less than 2.37 eV above the valence-band top its energy is below zero, so it would form until it had pushed the Fermi level back. No growth is in equilibrium with so unstable a crystal. Its own atoms' chemical potentials are on average 0.06 eV higher than those that are used, and one element's may be many times that, which would shift the formation energies, but not the levels.", "Only the nearest neighbours are listed, so longer bonds may be left out. HSE06 often makes so wide a gap too narrow, by a few tenths of an eV or, in the widest, by over 2 eV, so levels may lie further from one edge or both than is given, and one just inside the true gap may be missed. The edges' error also passes into the formation energies of charged states, and of those with a shallow or localised carrier.", "The remaining notes are on the crystal's structure and ground state.", "Another structure of this formula, one from the Materials Project in space group R3c, lies 23 meV per atom below the crystal."]}, "run_times": {"this_property": ["Our DFT code, r²SCAN single point (10 atoms, 98 k-points): 5 s on 4 vCPUs (AMD EPYC).", "Our DFT code, HSE06 single point with band energies (10 atoms, 98 k-points, bands at 1 k-point): 27 s on 16 vCPUs (AMD EPYC).", "Our DFT code, r²SCAN single point with band energies (10 atoms, 196 k-points, bands at 4 k-points): 8 s on 4 vCPUs (AMD EPYC).", "Our DFT code, r²SCAN DFPT Γ-point phonons, permittivity and Born charges with their ground state (10 atoms, 5×5×5 k-mesh, further k-points of its own for the field's response): 19 s on 16 vCPUs (AMD EPYC).", "pydefect, finite-size charge corrections, 14 runs: 2 to 4 s each on 4 vCPUs, summing to 36 s.", "Our DFT code, r²SCAN single point, 4 runs (80 atoms, 1 k-point): from 76 s to 4.5 min (spin-polarised, charged cell) on 4 vCPUs (Intel Xeon), summing to 9.2 min.", "Our DFT code, r²SCAN single point with band energies (10 atoms, 196 k-points, bands at 18 k-points): 8 s on 4 vCPUs (Intel Xeon).", "Its runs, timed or not, include those on the perfect crystal, and any on an element, but not those behind its hull of competing phases."]}}